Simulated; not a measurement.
{"step": "a step that breaks Ga6–As14, O124–Al238, O174–Al243 and O183–H259 and forms Ga6–H259, Al136–O174 and O183–Al238, which the search gave in place of Ga• + HCl → Ga–Cl + H", "site": "a dangling bond on Ga, backed by two As and one O", "place": "0.5 Å into the GaAs from interface 2, the lower cation-terminated (001) face of GaAs under Al₂O₃", "stack": "Al₂O₃ on Ga-terminated GaAs(001)", "model": "The clean cell has 257 atoms and is 11.3 × 11.3 Å in the plane. It repeats 18 Å of GaAs and 13 Å of amorphous Al₂O₃, with no vacuum. The cell is a periodic stack of 18 Å of GaAs(001), at its own r²SCAN lattice in the plane, and 13 Å of amorphous Al₂O₃, of about 3.2 g/cm³. The channel's two faces have 31 Ga–O and 2 Ga–H bonds. The film has just enough oxygen to close every shell. The learned potentials NEP89 and PET-MAD melted the film and cooled it over about 140 ps, with restraints that kept the faces' chosen bonds, the layers and a small dipole, and kept it from crystallising. It was chosen from several such quenches for a clean gap and a weak field in the channel, in r²SCAN. r²SCAN made and undid 24 defects in it, to let it settle, and relaxed its atoms and its period. A real interface has many local structures, and this is only one model.", "method": "Plane-wave PAW DFT in our DFT code, with waves that fade out about a cutoff of 510 eV and end at 561, the one k-point (¼, ¼, ¼) and 0.01 eV of Gaussian smearing. A model of springs sketched routes for this step, with its possible partners and the sides from which they meet. PET-MAD and another learned potential followed those, and proposed 3 routes. The meta-GGA r²SCAN took a single point at each one's top, and relaxed the ends of each, with all atoms free in a fixed lattice. It ran a climbing-image nudged elastic band of five inner images on 1 of them. That path dipped under an end, so it was run again from the dip. The values in the screened hybrid HSE06, the double range-separated hybrid HISS, the long-range corrected hybrid LC-ωPBE, r²SCAN+rVV10 and the GGA RPBE are single points on r²SCAN's structures. The periodic images of each stage's fitted dipole are removed by this study's own model of layered dielectrics. Every functional's start, top and end were solved with a search for lower electronic states. This is one step at one site of one model, and another mechanism can be lower. The energies have no vibrations, tunnelling or temperature.", "known_errors": "Against 10 measured activation energies of H₂'s reaction with dangling bonds and of the H's loss, with zero-point terms, HSE06 was 0.35 eV off on average (16% of their size). That missed our marks, but beat predicting no change between like cases. The others' mean misses were: HISS 0.36 eV (17%), r²SCAN 0.39 eV (18%). At the Si and Ge of a channel, its barriers counted from H₂ in the gas were on average 0.33 eV too low (21%), and its energies to free an H atom 0.48 eV too high (18%). Some of the measured barriers count from H₂ dissolved in the oxide, which could move that first error by 0.1 eV (6%) either way. Those are all in Si, SiGe, SiC or SiO₂, and no other material's, passivant's or step's energy was checked. In 162 cases drawn at random, a wider search from another seed found a top over 0.1 eV lower in r²SCAN for 11, by up to 1.05 eV (65% of its barrier). In 124 cases, VASP's r²SCAN barrier on the same structures differed by 0.01 eV on average (0.9%). A site alone was relaxed once from the clean stack's structure, with no search for lower forms. ", "notes": ["The path was begun for the named step, so a more direct one between these ends can be much lower.", "In r²SCAN the step between the relaxed ends differs from its name, as Cl258–H259 is parted at both ends.", "In r²SCAN the H that is given off ends bonded to Ga6, and not as a free atom.", "In r²SCAN the program warned that an end may lie above its minimum, which would make the barrier from it too low.", "In r²SCAN an atom over 5 Å away moves by over 0.4 Å between the ends, so the energies may include a change in the stack itself.", "In r²SCAN the path passes a well of at least 1.19 eV, so it is more than one step, and only one of its tops was climbed.", "In r²SCAN the path dips at least 0.18 eV under its end on that side of the top, so the barrier from that dip is higher.", "The hybrids' values are single points on r²SCAN's path.", "In HSE06, HISS, r²SCAN, r²SCAN+rVV10 and RPBE the start has an electron in the stack's own bands, or on atoms further from the site. Its energy then may depend on this thin cell, so no barrier or reaction energy uses it.", "In HSE06, HISS, r²SCAN, r²SCAN+rVV10 and RPBE the top has an electron in the stack's own bands, or on atoms further from the site. Its energy then may depend on this thin cell, so no barrier or reaction energy uses it.", "In LC-ωPBE the start has spin or a change of bonds elsewhere in the stack. Its energy then depends on this thin cell, so no barrier or reaction energy uses it.", "In LC-ωPBE the top has spin or a change of bonds elsewhere in the stack. Its energy then depends on this thin cell, so no barrier or reaction energy uses it."], "conventions": "The reaction energy is the end's less the start's. Each is this route's own local minimum, with the reactants or the products side by side, and their lowest form can lie well under it. Atoms keep their numbers in the clean stack, but for added ones and the site's own H, which follow those, and z runs across the layers. Each near atom is given in one periodic image, so a bond may cross the cell's edge. An IAO charge is an atom's charge in our DFT code's intrinsic atomic orbitals.", "bonds_in_r²SCAN": {"broken": ["Ga6–As14", "O124–Al238", "O174–Al243", "O183–H259"], "formed": ["Ga6–H259", "Al136–O174", "O183–Al238"]}, "eV over the neutral dangling bond alone and HCl in the gas": {"end": {"HSE06": 0.13, "HISS": -0.16, "LC-ωPBE": -0.34, "r²SCAN": -0.17, "r²SCAN+rVV10": -0.46, "RPBE": 1.09}}, "eV over the neutral passivated site alone and a free H atom": {"end": {"HSE06": -0.79, "HISS": -0.88, "LC-ωPBE": -0.94, "r²SCAN": -0.94, "r²SCAN+rVV10": -0.98, "RPBE": -0.52}}, "reaction_energy_between_the_separated_parts_eV": {"HSE06": 0.92, "HISS": 0.71, "LC-ωPBE": 0.6, "r²SCAN": 0.77, "r²SCAN+rVV10": 0.52, "RPBE": 1.61}, "paths": {"r²SCAN": {"distance_along_it_angstrom": [0.0, 1.41, 2.77, 4.69, 6.38, 7.86, 9.55], "uncorrected_energy_eV": [0.0, 0.37, 1.74, 0.3, -0.21, 0.98, -0.03], "lengths_angstrom": {"Ga1–Cl258": [2.26, 2.28, 2.46, 2.23, 2.22, 2.22, 2.2], "Ga6–As14": [2.55, 2.55, 2.54, 2.43, 2.39, 2.45, 3.32], "Ga6–H259": [4.86, 4.54, 3.51, 2.42, 2.11, 1.63, 1.6], "O124–Al238": [1.92, 1.9, 1.96, 1.99, 3.0, 3.07, 3.07], "Al136–O174": [2.58, 2.14, 2.08, 2.1, 2.12, 2.12, 2.1], "O174–Al243": [2.0, 2.77, 2.94, 3.0, 3.11, 3.08, 3.11], "O183–Al238": [3.18, 2.84, 2.64, 2.58, 1.92, 1.93, 1.93], "O183–H259": [0.99, 1.01, 2.42, 4.06, 4.84, 4.59, 5.49], "Cl258–H259": [1.96, 1.84, 1.29, 2.03, 2.63, 1.97, 2.75]}}}, "hydrogen's_vibrations_in_r²SCAN": {"moving_atoms_with_all_others_held": ["H259"], "harmonic_modes_per_cm": {"start": [762, 1202, 3170], "top": ["310i", 493, 2730], "end": [524, 609, 1602]}, "zero_point_energy_to_add_eV": {"barrier": {"H": -0.118, "D": -0.084}, "reverse_barrier": {"H": 0.03, "D": 0.021}, "reaction_energy": {"H": -0.149, "D": -0.105}}}, "electrons_in_HSE06": {"gap of GaAs, eV": 1.25, "start": {"iao_charges": {"Cl258": -0.24, "H259": 0.35, "Ga1": 0.51}, "hirshfeld_spins": {"Ga3": 0.11, "Ga17": 0.08, "As14": 0.06, "As30": 0.04}}, "top": {"iao_charges": {"Cl258": 0.11, "H259": 0.24, "Ga1": 0.5}, "hirshfeld_spins": {"Ga3": 0.1, "Ga17": 0.08, "As14": 0.05, "As30": 0.04}}, "end": {"iao_charges": {"Cl258": -0.23, "H259": -0.1, "Ga1": 0.52}, "hirshfeld_spins": {"As14": 0.46, "Ga6": 0.14}, "localised orbitals over the valence edge of GaAs": [{"eV": 0.28, "spin": "up", "filling": 1.0, "largest_shares": {"As14": 0.35, "H259": 0.16, "Ga6": 0.07}}, {"eV": 1.58, "spin": "down", "filling": 0.0, "largest_shares": {"As14": 0.29, "H259": 0.12, "Ga6": 0.07, "Ga24": 0.04}}]}}, "ends_in_r²SCAN": {"start": [{"atom": "Cl258", "bonds_angstrom": {"Ga1": 2.26}}, {"atom": "H259", "bonds_angstrom": {"O183": 0.988}}, {"atom": "Ga1", "bonds_angstrom": {"O117": 1.847, "Cl258": 2.26, "As16": 2.39, "As9": 2.398}, "bond_angles_degrees": [93.0, 104.8, 105.9, 114.7, 116.0, 122.2]}], "end": [{"atom": "Cl258", "bonds_angstrom": {"Ga1": 2.203}}, {"atom": "H259", "bonds_angstrom": {"Ga6": 1.6}}, {"atom": "Ga1", "bonds_angstrom": {"O117": 1.867, "Cl258": 2.203, "As16": 2.4, "As9": 2.429}, "bond_angles_degrees": [96.3, 104.0, 110.1, 110.6, 110.6, 123.6]}]}, "near_atoms_in_r²SCAN_angstrom": {"start": {"H259": [1.26, 0.3, -1.07], "Cl258": [0.49, 0.62, 0.7], "O232": [-1.31, -0.18, -2.07], "O126": [-2.38, 0.9, 0.01], "O183": [1.42, 0.18, -2.04], "Al184": [0.18, -1.07, -2.31], "Al230": [-1.47, 1.63, -1.39], "O220": [0.67, -2.37, -1.2], "Ga1": [1.1, -0.97, 2.19], "O250": [0.08, 2.43, -1.79], "Al243": [1.73, 2.02, -2.43], "O117": [1.97, -2.27, 1.22], "Al238": [2.44, -2.42, -0.53], "Ga6": [-2.39, 1.95, 1.69], "O173": [2.75, 2.17, -0.95], "O249": [3.55, -0.94, -0.53], "Al166": [3.76, 0.85, -0.37], "As16": [-0.69, -2.11, 3.29], "O186": [-1.99, 3.65, -1.06], "As9": [2.28, 0.6, 3.56], "As14": [-0.69, 3.48, 2.82], "Al136": [-0.3, 4.27, -1.52], "O156": [3.03, 1.43, -3.62], "O120": [-3.63, 3.22, 1.15], "Ga17": [0.65, 2.15, 4.51], "Ga4": [3.37, -3.37, 1.93], "O124": [3.88, -3.52, 0.13], "Ga3": [0.31, 5.37, 1.38], "O174": [1.69, 3.89, -3.12]}, "top, those over 0.1 Å from the start": {"H259": [0.0, 0.0, 0.0], "Cl258": [0.57, 0.76, 0.88], "O126": [-2.23, 0.91, 0.03], "O183": [1.54, -0.19, -1.85], "Al184": [0.21, -1.17, -2.26], "Al230": [-1.46, 1.72, -1.42], "O220": [0.65, -2.53, -1.18], "Ga1": [1.23, -1.06, 2.38], "O250": [0.19, 2.31, -1.86], "Al243": [1.74, 1.49, -2.17], "O117": [2.01, -2.19, 1.18], "Al238": [2.46, -2.33, -0.61], "O173": [2.79, 2.01, -0.84], "O249": [3.78, -1.03, -0.44], "Al166": [3.88, 0.75, -0.31], "O186": [-1.87, 3.59, -1.11], "As9": [2.35, 0.61, 3.65], "Al136": [-0.03, 4.24, -1.73], "O156": [2.96, 1.41, -3.52], "O124": [3.79, -3.61, 0.05], "Ga3": [0.34, 5.3, 1.3], "O174": [1.54, 4.27, -3.1]}, "end, those over 0.1 Å from the start": {"H259": [-1.09, 2.45, 1.91], "Cl258": [0.34, 0.47, 0.64], "O126": [-2.46, 0.79, -0.13], "O183": [1.64, -0.45, -1.87], "Al184": [0.11, -1.22, -2.28], "O220": [0.53, -2.59, -1.26], "Ga1": [1.16, -1.02, 2.05], "O250": [0.21, 2.18, -1.87], "Al243": [1.74, 1.32, -2.07], "O117": [2.06, -2.23, 0.95], "Al238": [2.26, -1.97, -0.86], "Ga6": [-2.47, 1.75, 1.51], "O173": [2.78, 1.9, -0.76], "O249": [3.83, -1.03, -0.45], "Al166": [3.99, 0.75, -0.27], "As16": [-0.61, -2.13, 3.23], "O186": [-1.84, 3.48, -1.07], "As14": [-0.43, 3.83, 3.1], "Al136": [-0.07, 4.16, -1.69], "O156": [2.93, 1.32, -3.46], "Ga17": [0.81, 2.22, 4.54], "Ga4": [3.48, -3.32, 1.68], "O124": [4.46, -3.79, 0.28], "Ga3": [0.48, 5.34, 1.34], "O174": [1.51, 4.25, -3.06]}}, "other_routes_in_r²SCAN": ["Its start relaxed to the end's bonds, or most of the way and its end relaxed to quite another structure.", "Its start relaxed to the end's bonds, or most of the way and its end relaxed to quite another structure."], "run_times": ["r²SCAN relaxation in our DFT code (257 atoms): 99 s on 16 vCPUs (AMD EPYC).", "r²SCAN single point with a search for lower states in our DFT code, 2 runs (256 to 257 atoms): 109 to 354 s each on 32 vCPUs (AMD EPYC, Intel Xeon).", "sketches of the reaction's routes from a model of springs: 4 s on 2 vCPUs (AMD EPYC).", "searches for saddles and their ends with a learned potential, and not DFT (258 atoms): 58 s on one shared H100.", "search of the reaction's routes with the learned potential PET-MAD (258 atoms): 1,028 s on 16 vCPUs (AMD EPYC).", "r²SCAN single point in our DFT code, 3 runs (258 atoms): 200 to 403 s each on 16 vCPUs (AMD EPYC 9755, Intel Xeon, Intel Xeon 6975P-C).", "r²SCAN relaxation of a reaction's end in our DFT code, 9 runs (256 to 258 atoms): 272 to 1,305 s each on 16 vCPUs (AMD EPYC, Intel Xeon).", "r²SCAN relaxation of a reaction's end in our DFT code, 4 runs (257 to 258 atoms): 15 to 30 s each on one H100.", "r²SCAN elastic band in our DFT code, 2 runs (258 atoms): 170 to 205 s each on one H100.", "r²SCAN single point with a search for lower states in our DFT code, 4 runs (257 to 258 atoms): 18 to 26 s each on one H100.", "HSE06 single point with a search for lower states in our DFT code, 6 runs (256 to 258 atoms): 50 to 58 s each on one H100.", "HISS single point with a search for lower states in our DFT code, 6 runs (256 to 258 atoms): 65 to 89 s each on one H100.", "RPBE single point with a search for lower states in our DFT code, 4 runs (257 to 258 atoms): 13 to 17 s each on one H100.", "RPBE single point with a search for lower states in our DFT code, 2 runs (256 to 257 atoms): 240 to 290 s each on 32 vCPUs (Intel Xeon).", "r²SCAN+rVV10 single point with a search for lower states in our DFT code, 4 runs (257 to 258 atoms): 18 to 21 s each on one H100.", "r²SCAN+rVV10 single point with a search for lower states in our DFT code, 2 runs (256 to 257 atoms): 189 to 240 s each on 32 vCPUs (AMD EPYC, Intel Xeon).", "LC-ωPBE single point with a search for lower states in our DFT code, 6 runs (256 to 258 atoms): 96 to 243 s each on one H100.", "r²SCAN displacements of hydrogen in our DFT code, 3 runs (258 atoms): 568 to 1,015 s each on 16 vCPUs (AMD EPYC, Intel Xeon)."]}